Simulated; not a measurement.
{"material": "amorphous Lu₃₇Hf₃₄Ti₂₉ oxide", "nominal_atomic_percent": {"Hf": 12.08, "Lu": 13.14, "O": 64.48, "Ti": 10.3}, "how_its_cells_were_made": "The learned potential PET-MAD-S 1.6 cooled 6 melts of about 99 atoms (starting temperature 4200 to 4500 K) at 92 to 98 K/ps, with its pressure corrected to DFT's, to 45% of their starting temperature, and then to 300 K in a few ps. VASP, in r²SCAN+rVV10 without spin, then relaxed each glass's atoms and volume at 0 K. Springs kept the hot anions from pairing. So fast a quench leaves more disorder than a real glass has, and the composition may really crystallise or unmix.", "cell": "Number 6 of 6. One cell's values scatter about the glass's.", "atoms_in_the_cell": {"Hf": 12, "Lu": 12, "O": 62, "Ti": 10}, "structure": {"method": "A learned potential's quench, last relaxed in r²SCAN+rVV10 by our DFT code.", "cubic_cell_side_angstrom": 10.777, "positions_angstrom": {"Hf": [[5.14, 2.74, 3.94], [3.7, 7.28, 3.2], [8.47, 9.35, 8.32], [2.55, 0.68, 3.49], [8.53, 0.05, 2.12], [3.34, 5.67, 10.59], [9.22, 3.63, 7.18], [5.51, 2.15, 0.87], [5.43, 10.1, 3.91], [6.85, 0.78, 6.67], [2.87, 9.23, 0.81], [0.43, 1.31, 8.36]], "Lu": [[9.86, 3.27, 3.13], [5.03, 10.37, 9.12], [10.4, 0.35, 5.28], [8.3, 7.49, 2.88], [6.48, 5.81, 8.26], [1.32, 8.86, 8.49], [1.64, 3.27, 5.91], [7.5, 4.74, 1.08], [3.74, 2.84, 9.01], [8.26, 1.68, 9.87], [0.26, 3.95, 10.71], [0.79, 6.28, 5.27]], "O": [[2.63, 5.29, 6.36], [4.19, 3.85, 0.14], [8.95, 3.61, 5.13], [4.38, 1.2, 10.25], [7.57, 6.97, 4.89], [6.28, 1.31, 4.82], [9.27, 3.58, 1.08], [0.91, 7.28, 7.12], [10.53, 2.07, 6.63], [7.99, 5.17, 6.86], [9.89, 0.75, 0.69], [2.35, 1.93, 7.54], [8.59, 10.38, 6.48], [7.94, 5.59, 9.81], [6.1, 3.46, 2.33], [6.77, 3.12, 10.44], [1.39, 8.17, 1.55], [5.2, 6.44, 9.89], [7.73, 2.31, 7.6], [3.4, 9.64, 7.9], [9.28, 6.6, 1.1], [9.24, 1.19, 3.55], [7.15, 0.84, 0.86], [7.13, 9.58, 3.0], [4.94, 4.24, 7.84], [7.54, 8.28, 10.19], [1.82, 5.06, 1.11], [0.96, 10.07, 3.9], [3.64, 0.05, 5.08], [5.21, 6.51, 6.53], [7.04, 10.76, 8.72], [9.97, 8.28, 9.06], [5.98, 4.38, 4.96], [1.23, 1.7, 4.55], [4.93, 0.95, 2.71], [0.24, 4.71, 6.92], [5.19, 8.0, 4.27], [1.63, 10.18, 10.19], [4.83, 1.05, 7.45], [4.81, 9.19, 0.06], [2.27, 4.51, 9.14], [10.19, 7.3, 4.02], [9.94, 2.92, 9.04], [8.33, 5.1, 3.18], [3.81, 3.13, 5.49], [6.55, 6.8, 1.66], [1.4, 2.11, 10.03], [10.63, 5.73, 9.49], [9.64, 9.17, 2.3], [0.91, 4.39, 3.98], [3.8, 7.18, 1.18], [3.72, 9.4, 2.75], [1.11, 10.54, 7.02], [2.29, 7.09, 9.41], [3.25, 2.63, 2.97], [0.87, 2.6, 1.79], [9.72, 0.16, 8.88], [6.03, 9.71, 5.91], [7.22, 7.87, 7.55], [3.54, 5.24, 3.37], [2.26, 0.26, 1.59], [2.01, 7.55, 4.12]], "Ti": [[5.95, 7.69, 0.23], [0.49, 8.49, 3.07], [7.69, 5.02, 4.92], [4.37, 4.79, 6.22], [2.24, 4.15, 2.67], [1.23, 5.84, 8.27], [0.9, 1.04, 0.65], [3.15, 0.29, 6.83], [6.3, 7.84, 5.9], [9.18, 6.88, 10.16]]}}, "density": {"method": "The volume that VASP's r²SCAN+rVV10 gave after the learned potential's quench.", "known_error": "It was 4% from the measured density (root mean square) in 45 oxide glasses and dense films.", "g_per_cm3": 7.58}, "thermal_conductivity": {"method": "Calculated by the harmonic theory of Allen and Feldman, in r²SCAN+rVV10 without spin, by our plane-wave PAW DFT code. That relaxed the cell's atoms again at its volume, to 0.003 eV/Å, and found its force constants by perturbation theory, at 500 eV and Γ. They were interpolated to 4×4×4 wavevectors, with the long-ranged forces of the Born charges. A mode's diffusivity sums its couplings to the others by the heat flux, and we gave that sum's delta function a Gaussian's standard deviation of 1.1 meV, which is four spacings of the lower half of the modes. The modes have Bose–Einstein statistics, and the structure is frozen at every temperature. Anharmonicity, the long free paths of sound waves, any electrons' heat and a film's interfaces are left out.", "known_error": "It usually reads low, and it failed its check on films. For about 55 bulk oxide glasses at room temperature, it gave a median 0.8 of the measured value, and 0.65 to 1.1 for eight in ten. About a quarter of those were measured as diffusivities, which we multiplied by our own heat capacities. For 19 oxide and nitride films the median was 0.8 too, but that range was 0.5 to 1.6, and it predicted the changes between one laboratory's films no better than assuming none. In–Zn and In–Ga–Zn oxides read 0.45 to 0.75, and no oxide of Hf or Zr could be checked. Other temperatures are nearly unchecked, and the cold values can be much lower still, as Si₃N₄'s was at 100 K.", "at_300_k_w_per_m_k": 0.737, "along_x_y_and_z_at_300_k_w_per_m_k": [0.775, 0.715, 0.721], "by_temperature_w_per_m_k": {"100 K": 0.364, "150 K": 0.5, "200 K": 0.605, "250 K": 0.681, "300 K": 0.737, "400 K": 0.808, "500 K": 0.848, "600 K": 0.872}}, "dielectric_response": {"method": "Perturbation theory in r²SCAN+rVV10 by our DFT code, on a shifted 2×2×2 mesh, with the ions' part from the harmonic modes at Γ. One soft mode can dominate that part in a cell.", "known_error": "These weren't themselves checked against measurements. In 356 oxide cells both constants were a median 2% above those of a method in VASP, whose static constant erred by about 25% against measured oxides. That one was 1.6 to 1.8 times too high for five of nine films with much La or Zr, and only 0.4 to 0.6 of the four highest measured constants, those of Nb₂O₅, SrTa₂O₆, LaLuO₃ and a bismuth borate.", "electronic_dielectric_constant": 4.26, "static_dielectric_constant": 18.7, "mean_born_charges_e": {"Hf": 5.02, "Lu": 3.81, "O": -2.44, "Ti": 4.56}}, "run_times": ["r²SCAN+rVV10 relaxation, perturbation theory with a field and Allen–Feldman sums in our DFT code (96 atoms): 765 s on 16 vCPUs (AMD EPYC)."]}